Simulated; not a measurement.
{"formula": "C12H9Cl4NO2", "space_group": "P-1", "property": "electric field gradients and quadrupole couplings", "method": {"name": "r²SCAN+rVV10", "program": "dft", "known_error": "In our tests on 74 crystals, 83 quadrupole couplings of various elements lay typically 10% from the measured ones, and within 25% four times in five, though small ones can be far off."}, "notes": ["The gradients are for atoms at rest. Vzz is the tensor's principal value of largest size. A coupling is the size of eQVzz/h, for the isotope's tabulated quadrupole moment Q (Stone, IAEA, INDC(NDS)-0833, 2021). A site's number counts its element's sites in the structure's order.", "Our tests had no ²H, and no ¹⁴N in a molecule. Where water or a CH₃, NH₃ or NH₄ group turns, a measured coupling is an average, and can be far smaller.", "The remaining notes are on the crystal's structure and ground state.", "In a crystal of molecules, the gap in r²SCAN+rVV10 was typically 35 to 45% narrower than by G₀W₀ in our tests."], "caution": "Some of these results are doubtful; see the notes after them.", "structure": {"cell": {"a": 5.156, "b": 11.039, "c": 12.09, "alpha": 103.53, "beta": 99.73, "gamma": 102.51}, "sites": [["C", "2i", 0.0262, 0.1832, 0.45], ["C", "2i", 0.0333, 0.5995, 0.8739], ["C", "2i", 0.0435, 0.1316, 0.9035], ["C", "2i", 0.0562, 0.6967, 0.9733], ["C", "2i", 0.0501, 0.8393, 0.3535], ["C", "2i", 0.105, 0.2171, 0.0251], ["C", "2i", 0.1623, 0.4113, 0.2268], ["C", "2i", 0.1766, 0.8688, 0.4833], ["C", "2i", 0.2336, 0.7291, 0.0927], ["C", "2i", 0.2618, 0.8814, 0.2861], ["C", "2i", 0.2894, 0.2223, 0.1243], ["C", "2i", 0.3184, 0.3218, 0.2262], ["H", "2i", 0.0451, 0.2645, 0.6833], ["H", "2i", 0.0637, 0.8434, 0.6438], ["H", "2i", 0.1002, 0.2887, 0.482], ["H", "2i", 0.1117, 0.1122, 0.6595], ["H", "2i", 0.2047, 0.1452, 0.4616], ["H", "2i", 0.261, 0.9733, 0.5212], ["H", "2i", 0.3305, 0.9867, 0.307], ["H", "2i", 0.3504, 0.8268, 0.4938], ["H", "2i", 0.439, 0.8447, 0.3066], ["O", "2i", 0.1422, 0.0457, 0.8635], ["O", "2i", 0.41, 0.6813, 0.1278], ["N", "2i", 0.157, 0.8296, 0.1606], ["Cl", "2i", 0.2178, 0.5364, 0.3495], ["Cl", "2i", 0.2338, 0.4945, 0.8734], ["Cl", "2i", 0.44, 0.6617, 0.6518], ["Cl", "2i", 0.4853, 0.1156, 0.1236]], "relaxed_in": "r²SCAN+rVV10", "starting_structure": "a measured one from the Crystallography Open Database"}, "values": {"sites": {"C1": {"Vzz_1e21_V_per_m2": 0.53, "asymmetry": 0.53}, "C2": {"Vzz_1e21_V_per_m2": -2.53, "asymmetry": 0.65}, "C3": {"Vzz_1e21_V_per_m2": 3.16, "asymmetry": 0.6}, "C4": {"Vzz_1e21_V_per_m2": 1.79, "asymmetry": 0.45}, "C5": {"Vzz_1e21_V_per_m2": 0.81, "asymmetry": 0.9}, "C6": {"Vzz_1e21_V_per_m2": 1.8, "asymmetry": 0.42}, "C7": {"Vzz_1e21_V_per_m2": 2.39, "asymmetry": 0.95}, "C8": {"Vzz_1e21_V_per_m2": -0.38, "asymmetry": 0.78}, "C9": {"Vzz_1e21_V_per_m2": 3.2, "asymmetry": 0.59}, "C10": {"Vzz_1e21_V_per_m2": 3.55, "asymmetry": 0.21}, "C11": {"Vzz_1e21_V_per_m2": -2.54, "asymmetry": 0.57}, "C12": {"Vzz_1e21_V_per_m2": 2.39, "asymmetry": 0.93}, "H1": {"Vzz_1e21_V_per_m2": 2.7, "asymmetry": 0.04, "isotope": "2H", "quadrupole_coupling_size_MHz": 0.187, "highest_NQR_line_MHz": 0.142}, "H2": {"Vzz_1e21_V_per_m2": 2.77, "asymmetry": 0.03, "isotope": "2H", "quadrupole_coupling_size_MHz": 0.191, "highest_NQR_line_MHz": 0.145}, "H3": {"Vzz_1e21_V_per_m2": 2.77, "asymmetry": 0.03, "isotope": "2H", "quadrupole_coupling_size_MHz": 0.191, "highest_NQR_line_MHz": 0.145}, "H4": {"Vzz_1e21_V_per_m2": 2.76, "asymmetry": 0.02, "isotope": "2H", "quadrupole_coupling_size_MHz": 0.191, "highest_NQR_line_MHz": 0.144}, "H5": {"Vzz_1e21_V_per_m2": 2.83, "asymmetry": 0.03, "isotope": "2H", "quadrupole_coupling_size_MHz": 0.196, "highest_NQR_line_MHz": 0.148}, "H6": {"Vzz_1e21_V_per_m2": 2.76, "asymmetry": 0.02, "isotope": "2H", "quadrupole_coupling_size_MHz": 0.191, "highest_NQR_line_MHz": 0.144}, "H7": {"Vzz_1e21_V_per_m2": 2.69, "asymmetry": 0.07, "isotope": "2H", "quadrupole_coupling_size_MHz": 0.186, "highest_NQR_line_MHz": 0.143}, "H8": {"Vzz_1e21_V_per_m2": 2.72, "asymmetry": 0.02, "isotope": "2H", "quadrupole_coupling_size_MHz": 0.188, "highest_NQR_line_MHz": 0.142}, "H9": {"Vzz_1e21_V_per_m2": 2.68, "asymmetry": 0.07, "isotope": "2H", "quadrupole_coupling_size_MHz": 0.185, "highest_NQR_line_MHz": 0.142}, "O1": {"Vzz_1e21_V_per_m2": -16.0, "asymmetry": 0.06, "isotope": "17O", "quadrupole_coupling_size_MHz": 9.89, "highest_NQR_line_MHz": 2.97}, "O2": {"Vzz_1e21_V_per_m2": -15.9, "asymmetry": 0.06, "isotope": "17O", "quadrupole_coupling_size_MHz": 9.86, "highest_NQR_line_MHz": 2.96}, "N": {"Vzz_1e21_V_per_m2": -6.69, "asymmetry": 0.1, "isotope": "14N", "quadrupole_coupling_size_MHz": 3.31, "highest_NQR_line_MHz": 2.56}, "Cl1": {"Vzz_1e21_V_per_m2": 37.4, "asymmetry": 0.21, "Vzz_axis": "towards a neighbouring C", "isotope": "35Cl", "quadrupole_coupling_size_MHz": 74.0, "highest_NQR_line_MHz": 37.3}, "Cl2": {"Vzz_1e21_V_per_m2": 37.6, "asymmetry": 0.22, "Vzz_axis": "towards a neighbouring C", "isotope": "35Cl", "quadrupole_coupling_size_MHz": 74.2, "highest_NQR_line_MHz": 37.4}, "Cl3": {"Vzz_1e21_V_per_m2": 37.3, "asymmetry": 0.22, "Vzz_axis": "towards a neighbouring C", "isotope": "35Cl", "quadrupole_coupling_size_MHz": 73.7, "highest_NQR_line_MHz": 37.1}, "Cl4": {"Vzz_1e21_V_per_m2": 37.5, "asymmetry": 0.21, "Vzz_axis": "towards a neighbouring C", "isotope": "35Cl", "quadrupole_coupling_size_MHz": 74.1, "highest_NQR_line_MHz": 37.4}}}, "ground_state": {"method": "r²SCAN+rVV10", "program": "dft", "energy_above_hull_meV_per_atom": 252, "magnetic_order": "none"}, "notes_on_the_results": {"notes": ["By Löwdin's projections, Cl1's p orbital along the axis of Vzz holds 1.24 electrons, and the two across it 1.92 each on average; Cl2's p orbital along the axis of Vzz holds 1.22 electrons, and the two across it 1.92 each on average; Cl4's p orbital along the axis of Vzz holds 1.22 electrons, and the two across it 1.92 each on average. These counts move charge from anions to cations, so they compare only between sites with like neighbours, and to about 0.03 electron. In our tests such counts followed large changes of a gradient, but not always those of about 10%.", "Where the asymmetry is near 1, Vzz's sign and axis say little."]}, "run_times": {"this_property": ["r²SCAN+rVV10 single point with electric field gradients (56 atoms, 84 k-points): 34 s on 16 vCPUs (AMD EPYC).", "r²SCAN+rVV10 single point (56 atoms, 84 k-points): 45 s on 16 vCPUs (AMD EPYC).", "Together these used 21 vCPU-minutes."]}}